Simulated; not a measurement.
{"formula": "CoNi2", "space_group": "Cm", "property": "magnetocrystalline anisotropy and orbital moments", "method": {"name": "r²SCAN with spin–orbit coupling, in the projected form, by second variation, summed by tetrahedra, without the spins' canting", "program": "dft", "known_error": "On 20 ferromagnetic metals in our tests, given their measured structures and orders, it had the measured easy direction for 16 and the anisotropy constant within a factor of two for 10, but another order can reverse its sign. r²SCAN has no unique form for spins that can tilt. On 60 random magnets with small cells, in the DFT code but with smearing, older PAW data and coarser k-meshes, the spin–orbit part in its multicollinear form, which we trust less, differed from the projected form's by a median of 21%, and had the other sign for 6."}, "notes": ["The anisotropy field is 2K/M, the magnetic hardness is √(K/μ₀M²), and the bound on the energy product is for a coercivity as large as that field.", "The anisotropy is for 0 K, and includes the dipolar energy. We haven't tested the orbital moments against measurements.", "An element's sites are numbered as they come in the structure.", "The remaining notes are on the crystal's structure and ground state.", "r²SCAN puts the magnetic metals Cr, Fe and Co too low in energy beside many of their compounds, so one that has been made can seem unstable, most of all where that element is among its competing phases.", "r²SCAN can give a metal moments that are too large, or that the real one lacks, and can choose the wrong order."], "structure": {"cell": {"a": 9.146, "b": 2.453, "c": 5.862, "beta": 105.22}, "sites": [["Co", "2a", 0, 0, 0], ["Co", "2a", 0.3328, 0, 0.6669], ["Ni", "2a", 0.0549, 0, 0.6133], ["Ni", "2a", 0.3899, 0, 0.2786], ["Ni", "2a", 0.6663, 0, 0.3344], ["Ni", "2a", 0.7232, 0, 0.9466]], "relaxed_in": "r²SCAN", "starting_structure": "a calculated one from the Alexandria database"}, "values": {"anisotropy_constant_MJ_per_m3": 1.04, "anisotropy_energy_meV_per_magnetic_atom": 0.069, "easy_axis": "[1 0 −0.63]", "hard_axis": "b", "direction_is_clear_of_the_k_point_error": true, "anisotropy_field_T": 2.1, "magnetic_hardness_parameter": 0.93, "bound_on_the_energy_product_kJ_per_m3": 298, "spin_magnetisation_T": 1.22, "orbital_moments_μB": {"spins along [1 0 −0.63]": {"Co1": 0.083, "Co2": 0.081, "Ni1": 0.051, "Ni2": 0.051, "Ni3": 0.046, "Ni4": 0.047}, "spins along [0.39 0 1]": {"Co1": 0.08, "Co2": 0.077, "Ni1": 0.046, "Ni2": 0.047, "Ni3": 0.049, "Ni4": 0.046}}}, "ground_state": {"method": "r²SCAN", "program": "dft", "energy_above_hull_meV_per_atom": 34, "magnetic_order": "ferromagnetic"}, "notes_on_the_results": {"notes": ["Spin–orbit coupling is added to the collinear state by second variation. In r²SCAN the spin moments within atomic spheres are Co1 2.01, Co2 2.01, Ni1 0.79, Ni2 0.79, Ni3 0.78, Ni4 0.81 μB. The magnetic atoms are taken to be those of Co1, Co2, Ni1, Ni2, Ni3 and Ni4.", "The easiest direction is [1 0 −0.63]. Spins along [0.39 0 1] cost 0.069 meV per magnetic atom more, and along b, the hardest, 0.087. The barrier between the first two is K = 1.04 MJ/m³, to within about 0.05 from the k-points and how they are summed.", "In meV per magnetic atom, the energy along [0.39 0 1] less that along [1 0 −0.63] is made of +0.070 from spin–orbit coupling in second variation with smearing, +0.001 from removing the smearing and −0.003 from the dipolar fields between the atoms (without a sample's shape). Half the change in each element's spin–orbit energy is Co +0.035, Ni +0.035. That splits what two elements cause together equally between them, and would add up to the first part if second order were exact.", "Orbital moments are means over a site's atoms, projected on orthogonalised (Löwdin) atomic orbitals, in second variation, and positive where parallel to the atom's spin.", "The dipolar part is summed over the spin density of the run without spin–orbit coupling. It leaves out each atom's field on itself, taking an atom to be all the points that lie nearest to it. With touching spheres as the atoms, it would be −0.002 meV per magnetic atom, in place of −0.003.", "In its projected form, r²SCAN sees the spin density only along the direction that is being tested, so a tilt of the spins away from that direction has no exchange field. Symmetry lets the spins cant when they lie along some of these directions. The projected form leaves out the energy of that canting, which can exceed the whole anisotropy, and reverse its sign.", "The finest k-mesh has 20,250 points. The directions' energies are summed on it by tetrahedra, which have no smearing but converge more slowly with the k-mesh. The density, the spin and orbital moments and the elements' shares have a Gaussian smearing of 0.1 eV. The PAW data and the cutoff, of 561 eV, are the defaults of the DFT code.", "The remaining notes are on the crystal's structure and ground state.", "Another structure of this formula, one from Alexandria in space group Immm, lies 29 meV per atom below the crystal."]}, "run_times": {"this_property": ["r²SCAN single point (6 atoms, 750 k-points, spin-polarised): 42 s on 8 vCPUs (Intel Xeon).", "NumPy and SciPy, dipolar sum over the spin density: 1 s on 8 vCPUs (Intel Xeon).", "r²SCAN single point with force-theorem magnetic anisotropy, continued from the converged state, 2 runs (6 atoms, 750 k-points, spin-polarised): 5.4 min (6,000-point k-mesh for the non-self-consistent bands) and 13 min (20,250-point k-mesh for the non-self-consistent bands) on 8 vCPUs (Intel Xeon).", "Together these used 2.5 vCPU-hours."]}}